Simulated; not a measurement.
{"series": "Ions by the loss of Cl from MCl2(hmds), in the gas", "what_changes": "the central atom, M", "about": "These values are gathered from the members' own records, and the series may have further members that aren't given here. A pair of members is compared in the methods that have both. The methods disagree on it if two put it in opposite orders, each by more than any stated margin, and it's otherwise too close to tell if one is within that margin. Signs are counted likewise. A percentage is null where the mean size is within the margin. Agreement between methods doesn't show that they're right.", "quantities": [{"quantity": "the threshold at 0 K of dissociative attachment, with the electron on what is lost, in eV", "methods_and_checks": ["A threshold is the least energy that an electron has to bring for the parts at rest, with no barrier or resonance calculated, and a negative one means that the step gives out energy. Single points in PySCF, in a triple-zeta basis with diffuse functions (quadruple zeta for CCSD(T)), on ωB97X-D3(BJ) structures, with a shared spin–orbit shift and, unless the value is vertical, zero-point energy. A member may never have been made. Each ion has the lowest form that any start reached. Other isomers weren't searched for, and may lie lower. Thresholds of attachment aren't checked against measurements."], "members": [{"member": "e⁻ + BCl2(hmds) → BCl(hmds) + Cl⁻", "ωB97M-V": 1.47, "PBE0-D3(BJ)": 1.34, "r²SCAN-D4": 1.22, "B2GP-PLYP-D3(BJ)": 1.37}, {"member": "e⁻ + AlCl2(hmds) → AlCl(hmds) + Cl⁻", "ωB97M-V": 1.66, "PBE0-D3(BJ)": 1.53, "r²SCAN-D4": 1.49, "B2GP-PLYP-D3(BJ)": 1.6}, {"member": "e⁻ + GaCl2(hmds) → GaCl(hmds) + Cl⁻", "ωB97M-V": 0.73, "PBE0-D3(BJ)": 0.75, "r²SCAN-D4": 0.69, "B2GP-PLYP-D3(BJ)": 0.8}, {"member": "e⁻ + InCl2(hmds) → InCl(hmds) + Cl⁻", "ωB97M-V": 0.32, "PBE0-D3(BJ)": 0.31, "r²SCAN-D4": 0.24, "B2GP-PLYP-D3(BJ)": 0.33}, {"member": "e⁻ + PCl2(hmds) → PCl(hmds) + Cl⁻", "ωB97M-V": -0.14, "PBE0-D3(BJ)": -0.17, "r²SCAN-D4": -0.26, "B2GP-PLYP-D3(BJ)": -0.2}, {"member": "e⁻ + AsCl2(hmds) → AsCl(hmds) + Cl⁻", "ωB97M-V": -0.36, "PBE0-D3(BJ)": -0.3, "r²SCAN-D4": -0.36, "B2GP-PLYP-D3(BJ)": -0.32}], "agreement": {"margin": 0.05, "all methods": {"on_each_member's_sign": {"agree": 6, "disagree": 0}, "on_each_pair's_order": {"agree": 15, "disagree": 0}}, "PBE0-D3(BJ) against ωB97M-V": {"on_each_member's_sign": {"agree": 6, "disagree": 0}, "on_each_pair's_order": {"agree": 15, "disagree": 0}, "mean_difference": -0.0367, "mean_absolute_difference_as_percent_of_the_mean_size": 8.1, "mean_absolute_difference_in_changes_between_members_as_percent_of_their_mean_size": 9.3}, "r²SCAN-D4 against ωB97M-V": {"on_each_member's_sign": {"agree": 6, "disagree": 0}, "on_each_pair's_order": {"agree": 15, "disagree": 0}, "mean_difference": -0.11, "mean_absolute_difference_as_percent_of_the_mean_size": 14.1, "mean_absolute_difference_in_changes_between_members_as_percent_of_their_mean_size": 11.0}, "B2GP-PLYP-D3(BJ) against ωB97M-V": {"on_each_member's_sign": {"agree": 6, "disagree": 0}, "on_each_pair's_order": {"agree": 15, "disagree": 0}, "mean_difference": -0.0167, "mean_absolute_difference_as_percent_of_the_mean_size": 7.3, "mean_absolute_difference_in_changes_between_members_as_percent_of_their_mean_size": 8.0}}}, {"quantity": "the threshold at 0 K of dissociative ionisation, in eV", "methods_and_checks": ["A threshold is the least energy that an electron has to bring for the parts at rest, with no barrier or resonance calculated, and a negative one means that the step gives out energy. Single points in PySCF, in a triple-zeta basis with diffuse functions (quadruple zeta for CCSD(T)), on ωB97X-D3(BJ) structures, with a shared spin–orbit shift and, unless the value is vertical, zero-point energy. A member may never have been made. Each ion has the lowest form that any start reached. Other isomers weren't searched for, and may lie lower. The check that follows covers only the members that are marked as within it. On 16 measured thresholds of dissociative ionisation (of halomethanes, three hydrides and three carbonyls), ωB97M-V is off by a mean of 0.25 eV (2.1%), which passes the limit of 3% that was set beforehand, as do its trends."], "members": [{"member": "e⁻ + BCl2(hmds) → BCl(hmds)⁺ + Cl + 2 e⁻", "ωB97M-V": 10.27, "PBE0-D3(BJ)": 10.26, "r²SCAN-D4": 10.25, "B2GP-PLYP-D3(BJ)": 10.19}, {"member": "e⁻ + AlCl2(hmds) → AlCl(hmds)⁺ (rearranged) + Cl + 2 e⁻", "note": "AlCl(hmds)⁺ has 1 new Al–Si contact at a bonding distance (2.49 Å) and 1 new Al–C contact at a bonding distance (2.07 Å). So this value isn't comparable with an intact ion's.", "ωB97M-V": 11.05, "PBE0-D3(BJ)": 10.96, "r²SCAN-D4": 11.01, "B2GP-PLYP-D3(BJ)": 11.04}, {"member": "e⁻ + GaCl2(hmds) → GaCl(hmds)⁺ + Cl + 2 e⁻", "ωB97M-V": 10.78, "PBE0-D3(BJ)": 10.71, "r²SCAN-D4": 10.77, "B2GP-PLYP-D3(BJ)": 10.76}, {"member": "e⁻ + InCl2(hmds) → InCl(hmds)⁺ + Cl + 2 e⁻", "ωB97M-V": 10.53, "PBE0-D3(BJ)": 10.41, "r²SCAN-D4": 10.47, "B2GP-PLYP-D3(BJ)": 10.45}, {"member": "e⁻ + PCl2(hmds) → PCl(hmds)⁺ + Cl + 2 e⁻", "ωB97M-V": 9.76, "PBE0-D3(BJ)": 9.81, "r²SCAN-D4": 9.78, "B2GP-PLYP-D3(BJ)": 9.69}, {"member": "e⁻ + AsCl2(hmds) → AsCl(hmds)⁺ + Cl + 2 e⁻", "ωB97M-V": 9.95, "PBE0-D3(BJ)": 9.94, "r²SCAN-D4": 9.91, "B2GP-PLYP-D3(BJ)": 9.84}], "agreement": {"margin": 0.05, "all methods": {"on_each_member's_sign": {"agree": 6, "disagree": 0}, "on_each_pair's_order": {"agree": 15, "disagree": 0}}, "PBE0-D3(BJ) against ωB97M-V": {"on_each_member's_sign": {"agree": 6, "disagree": 0}, "on_each_pair's_order": {"agree": 15, "disagree": 0}, "mean_difference": -0.0417, "mean_absolute_difference_as_percent_of_the_mean_size": 0.6, "mean_absolute_difference_in_changes_between_members_as_percent_of_their_mean_size": 12.5}, "r²SCAN-D4 against ωB97M-V": {"on_each_member's_sign": {"agree": 6, "disagree": 0}, "on_each_pair's_order": {"agree": 15, "disagree": 0}, "mean_difference": -0.025, "mean_absolute_difference_as_percent_of_the_mean_size": 0.3, "mean_absolute_difference_in_changes_between_members_as_percent_of_their_mean_size": 5.5}, "B2GP-PLYP-D3(BJ) against ωB97M-V": {"on_each_member's_sign": {"agree": 6, "disagree": 0}, "on_each_pair's_order": {"agree": 15, "disagree": 0}, "mean_difference": -0.0617, "mean_absolute_difference_as_percent_of_the_mean_size": 0.6, "mean_absolute_difference_in_changes_between_members_as_percent_of_their_mean_size": 7.5}}}, {"quantity": "the threshold at 0 K of dissociative attachment, with the electron on what remains, in eV", "methods_and_checks": ["A threshold is the least energy that an electron has to bring for the parts at rest, with no barrier or resonance calculated, and a negative one means that the step gives out energy. Single points in PySCF, in a triple-zeta basis with diffuse functions (quadruple zeta for CCSD(T)), on ωB97X-D3(BJ) structures, with a shared spin–orbit shift and, unless the value is vertical, zero-point energy. A member may never have been made. Each ion has the lowest form that any start reached. Other isomers weren't searched for, and may lie lower. Thresholds of attachment aren't checked against measurements."], "members": [{"member": "e⁻ + BCl2(hmds) → BCl(hmds)⁻ (rearranged) + Cl", "note": "BCl(hmds)⁻ has 1 stretched or broken Si–N bond (3.05 Å) and 1 new B–Si contact at a bonding distance (2.01 Å). So this value isn't comparable with an intact ion's.", "ωB97M-V": 2.8, "PBE0-D3(BJ)": 2.77, "r²SCAN-D4": 2.69, "B2GP-PLYP-D3(BJ)": 2.73}, {"member": "e⁻ + AlCl2(hmds) → AlCl(hmds)⁻ + Cl", "ωB97M-V": 3.24, "PBE0-D3(BJ)": 3.29, "r²SCAN-D4": 3.4, "B2GP-PLYP-D3(BJ)": 3.29}, {"member": "e⁻ + GaCl2(hmds) → GaCl(hmds)⁻ + Cl", "ωB97M-V": 1.64, "PBE0-D3(BJ)": 1.76, "r²SCAN-D4": 1.78, "B2GP-PLYP-D3(BJ)": 1.73}, {"member": "e⁻ + InCl2(hmds) → InCl(hmds)⁻ + Cl", "ωB97M-V": 0.94, "PBE0-D3(BJ)": 0.97, "r²SCAN-D4": 0.97, "B2GP-PLYP-D3(BJ)": 0.85}, {"member": "e⁻ + PCl2(hmds) → PCl(hmds)⁻ + Cl", "ωB97M-V": 2.03, "PBE0-D3(BJ)": 2.12, "r²SCAN-D4": 2.1, "B2GP-PLYP-D3(BJ)": 2.01}, {"member": "e⁻ + AsCl2(hmds) → AsCl(hmds)⁻ + Cl", "ωB97M-V": 1.61, "PBE0-D3(BJ)": 1.74, "r²SCAN-D4": 1.75, "B2GP-PLYP-D3(BJ)": 1.65}], "agreement": {"margin": 0.05, "all methods": {"on_each_member's_sign": {"agree": 6, "disagree": 0}, "on_each_pair's_order": {"agree": 14, "disagree": 0, "too_close_to_tell": 1}}, "PBE0-D3(BJ) against ωB97M-V": {"on_each_member's_sign": {"agree": 6, "disagree": 0}, "on_each_pair's_order": {"agree": 14, "disagree": 0, "too_close_to_tell": 1}, "mean_difference": 0.065, "mean_absolute_difference_as_percent_of_the_mean_size": 3.7, "mean_absolute_difference_in_changes_between_members_as_percent_of_their_mean_size": 7.2}, "r²SCAN-D4 against ωB97M-V": {"on_each_member's_sign": {"agree": 6, "disagree": 0}, "on_each_pair's_order": {"agree": 14, "disagree": 0, "too_close_to_tell": 1}, "mean_difference": 0.0717, "mean_absolute_difference_as_percent_of_the_mean_size": 5.3, "mean_absolute_difference_in_changes_between_members_as_percent_of_their_mean_size": 11.3}, "B2GP-PLYP-D3(BJ) against ωB97M-V": {"on_each_member's_sign": {"agree": 6, "disagree": 0}, "on_each_pair's_order": {"agree": 14, "disagree": 0, "too_close_to_tell": 1}, "mean_difference": 0.0, "mean_absolute_difference_as_percent_of_the_mean_size": 2.9, "mean_absolute_difference_in_changes_between_members_as_percent_of_their_mean_size": 8.5}}}]}